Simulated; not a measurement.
{"material": "amorphous Sn₅₃Zn₄₇ oxide", "nominal_atomic_percent": {"O": 60.47, "Sn": 20.95, "Zn": 18.58}, "how_its_cells_were_made": "The learned potential PET-MAD-S 1.6 cooled 6 melts of about 100 atoms (starting temperature 3100 to 3800 K) at 68 to 230 K/ps, with its pressure corrected to DFT's, to 45% of their starting temperature, and then to 300 K in a few ps. VASP, in r²SCAN+rVV10 without spin, then relaxed each glass's atoms and volume at 0 K. Springs kept the hot anions from pairing. So fast a quench leaves more disorder than a real glass has, and the composition may really crystallise or unmix.", "cell": "Number 4 of 6. One cell's values scatter about the glass's.", "atoms_in_the_cell": {"O": 61, "Sn": 21, "Zn": 19}, "structure": {"method": "A learned potential's quench, last relaxed in r²SCAN+rVV10 by our DFT code.", "cubic_cell_side_angstrom": 10.789, "positions_angstrom": {"O": [[8.27, 4.2, 7.32], [0.28, 0.18, 0.11], [8.46, 8.62, 8.05], [5.57, 7.32, 3.1], [6.01, 10.24, 6.95], [6.01, 2.05, 0.25], [7.59, 4.39, 1.67], [2.33, 0.28, 1.65], [3.24, 7.94, 1.97], [9.34, 0.34, 8.03], [0.74, 9.26, 8.04], [4.81, 1.05, 4.27], [2.99, 9.82, 9.97], [8.45, 3.23, 9.73], [8.98, 8.59, 10.72], [4.28, 9.15, 4.79], [10.14, 6.24, 7.51], [5.74, 10.12, 1.64], [3.79, 7.14, 9.78], [1.63, 2.52, 0.37], [10.26, 1.96, 6.15], [1.33, 7.76, 10.65], [9.93, 9.67, 5.8], [0.18, 3.86, 8.38], [1.43, 2.85, 3.25], [3.91, 1.6, 9.54], [3.27, 4.77, 1.04], [1.59, 0.52, 5.41], [6.47, 7.5, 0.47], [4.42, 6.6, 5.59], [6.81, 1.84, 7.89], [2.89, 4.03, 9.29], [10.27, 0.48, 3.29], [10.52, 5.92, 2.22], [7.08, 1.98, 2.68], [6.4, 3.25, 5.44], [0.2, 8.55, 2.14], [8.19, 9.1, 2.92], [1.61, 8.05, 4.5], [2.26, 6.49, 7.67], [0.1, 5.03, 5.23], [6.2, 9.76, 9.61], [4.86, 4.35, 3.65], [2.42, 5.69, 3.61], [4.02, 2.45, 1.8], [3.61, 9.09, 7.48], [9.85, 2.63, 1.49], [2.21, 3.63, 6.3], [1.6, 1.31, 8.28], [7.95, 6.15, 9.68], [5.6, 4.59, 9.95], [9.55, 7.43, 4.38], [4.08, 1.23, 6.78], [7.74, 0.66, 5.34], [7.09, 8.38, 5.62], [4.73, 4.12, 7.44], [8.88, 3.51, 4.05], [8.18, 0.53, 0.14], [7.41, 5.61, 4.49], [10.54, 5.48, 10.46], [5.85, 7.15, 7.96]], "Sn": [[1.02, 5.12, 7.05], [7.38, 7.5, 3.89], [7.08, 7.95, 9.37], [3.59, 7.46, 3.94], [2.08, 0.77, 10.21], [9.3, 4.95, 8.92], [7.98, 2.46, 0.75], [0.54, 6.5, 3.94], [6.88, 3.85, 3.58], [8.01, 9.96, 6.65], [0.39, 0.26, 6.98], [2.36, 8.2, 8.81], [5.32, 1.05, 2.35], [5.17, 8.31, 6.45], [10.34, 7.27, 0.62], [0.64, 1.41, 1.85], [3.09, 3.94, 2.84], [3.19, 2.68, 7.79], [5.94, 1.39, 6.01], [10.07, 9.32, 3.75], [4.28, 3.29, 10.71]], "Zn": [[1.09, 4.05, 10.16], [3.36, 10.75, 5.25], [2.93, 6.57, 0.56], [6.7, 0.82, 9.55], [10.2, 8.08, 7.32], [1.1, 2.46, 5.14], [6.76, 5.59, 0.38], [8.87, 2.28, 7.67], [4.99, 4.76, 5.64], [9.58, 10.36, 9.86], [9.16, 1.65, 4.48], [7.62, 9.7, 1.14], [4.55, 10.3, 8.71], [6.53, 3.78, 8.29], [9.68, 4.26, 2.44], [1.9, 9.23, 1.31], [4.35, 5.75, 8.58], [8.89, 4.84, 5.61], [5.07, 8.34, 1.42]]}}, "density": {"method": "The volume that VASP's r²SCAN+rVV10 gave after the learned potential's quench.", "known_error": "It was 4% from the measured density (root mean square) in 45 oxide glasses and dense films.", "g_per_cm3": 6.23}, "thermal_conductivity": {"method": "Calculated by the harmonic theory of Allen and Feldman, in r²SCAN+rVV10 without spin, by our plane-wave PAW DFT code. That relaxed the cell's atoms again at its volume, to 0.003 eV/Å, and found its force constants by perturbation theory, at 500 eV and Γ. They were interpolated to 4×4×4 wavevectors, with the long-ranged forces of the Born charges. A mode's diffusivity sums its couplings to the others by the heat flux, and we gave that sum's delta function a Gaussian's standard deviation of 1 meV, which is four spacings of the lower half of the modes. The modes have Bose–Einstein statistics, and the structure is frozen at every temperature. Anharmonicity, the long free paths of sound waves, any electrons' heat and a film's interfaces are left out.", "known_error": "It usually reads low, and it failed its check on films. For about 55 bulk oxide glasses at room temperature, it gave a median 0.8 of the measured value, and 0.65 to 1.1 for eight in ten. About a quarter of those were measured as diffusivities, which we multiplied by our own heat capacities. For 19 oxide and nitride films the median was 0.8 too, but that range was 0.5 to 1.6, and it predicted the changes between one laboratory's films no better than assuming none. In–Zn and In–Ga–Zn oxides read 0.45 to 0.75, and no oxide of Hf or Zr could be checked. Other temperatures are nearly unchecked, and the cold values can be much lower still, as Si₃N₄'s was at 100 K.", "cautions": ["Some of these results are doubtful; see the notes after them."], "at_300_k_w_per_m_k": 0.81, "along_x_y_and_z_at_300_k_w_per_m_k": [0.816, 0.825, 0.789], "by_temperature_w_per_m_k": {"100 K": 0.458, "150 K": 0.6, "200 K": 0.696, "250 K": 0.763, "300 K": 0.81, "400 K": 0.867, "500 K": 0.898, "600 K": 0.917}, "notes_on_the_results": {"cautions": ["In this cell, some interpolated modes away from Γ are imaginary, and are left out."]}}, "dielectric_response": {"method": "Perturbation theory in r²SCAN+rVV10 by our DFT code, on a shifted 2×2×2 mesh, with the ions' part from the harmonic modes at Γ. One soft mode can dominate that part in a cell.", "known_error": "These weren't themselves checked against measurements. In 356 oxide cells both constants were a median 2% above those of a method in VASP, whose static constant erred by about 25% against measured oxides. That one was 1.6 to 1.8 times too high for five of nine films with much La or Zr, and only 0.4 to 0.6 of the four highest measured constants, those of Nb₂O₅, SrTa₂O₆, LaLuO₃ and a bismuth borate.", "electronic_dielectric_constant": 4.25, "static_dielectric_constant": 16.0, "mean_born_charges_e": {"O": -2.07, "Sn": 4.0, "Zn": 2.21}}, "notes_on_the_results": {"remarks": ["1 of the 6 melts showed Bragg peaks at first, and ended amorphous only when cooled again, faster."]}, "run_times": ["r²SCAN+rVV10 relaxation, perturbation theory with a field and Allen–Feldman sums in our DFT code (101 atoms): 771 s on 16 vCPUs (AMD EPYC)."]}